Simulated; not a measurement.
{"property": "binding energies and charge levels of a defect pair", "host": "wurtzite AlN", "formula": "AlN", "space_group": "P6_3mc", "defect": "Ca on a site of Al next to Zn on a site of Al", "symbol": "Ca_Al–Zn_Al", "method": "The defects' values and the gaps are calculated by DFT, and not measured. The main ones are the hybrid HSE06's, with PBE0's and r²SCAN's beside them where those were obtained. The program is the DFT code (and for some runs version 0.2.0), a plane-wave PAW code, at 420 eV, with one mean-value k-point in each supercell. In every functional the cell is held at r²SCAN's lattice, and the host's sites and the distances between them are r²SCAN's. At each charge r²SCAN relaxed many starts in the small cell (sites, bonds made or broken, spins and random moves), and the best of those in the main cell. HSE06 then relaxed the best few at the charges that might be stable, with further starts where a carrier might settle on one atom. PBE0, whose gap is wider, relaxed HSE06's lowest states again. Charged cells have Kumagai and Oba's correction (Phys. Rev. B 89, 195205), by our own code, with the static permittivity. Band edges are the perfect crystal's in the same functional, a hybrid's from a coarse mesh plus r²SCAN's change to a fine one, and they aren't shifted to the measured gap. As a check of the size, r²SCAN's lowest structures were relaxed again in the large cell. There is no spin–orbit coupling, dispersion term or vibrational energy. Each run's spin is collinear and fixed. Open shells with no net spin were tried only on dangling bonds in a covalent crystal, or where some moments had turned over by themselves. Holes on separate anions were mostly tried only with parallel spins, so their net spin is undecided.", "known_error": "Against 60 measured levels of pairs, most of them in Si and none a deep one in an oxide, this method's HSE06 missed by 0.09 eV on average and by at most 0.42, so close levels or spins may be in the wrong order, and 14 of the 60 came out metastable or at or beyond a band's edge. Against 18 measured binding energies HSE06 missed by 0.21 eV on average and by at most 0.74, nearly always binding too strongly. Other functionals' values weren't checked against measurements. Levels in wide-gap oxides and nitrides are probably less sure, since they move with the share of exact exchange. The large cell moved about 95% of r²SCAN's levels and bindings by 0.09 eV or less, though it tends to move a layered host's further. Searching 61 defects again, with three times the random moves, found a lower state in HSE06 for 5 of them, by 0.2 to 0.5 eV, and at 7 of 183 stable charges.", "definitions": "The two parts are nearest neighbours of their kinds of site, and an interstitial lies beside its partner or on an atom beside it. A binding energy is the separate parts' energy less the pair's, so it's positive where they attract. At a fixed charge the parts share it in the cheapest way that their counted states allow, which may leave a hole (h⁺) or an electron (e⁻) to the crystal. At a given Fermi level each has its own stable charge, and electrons come and go at that level. A neutral defect is the lowest of its neutral state and its charged ones with their carriers given to the crystal, at the band's edge or self-trapped. Each charge has the lowest sites, shape and spin that were found for it, so a level may join states on unlike sites. Levels are thermodynamic. Stable charges, structures and unlabelled values are HSE06's. A level at or just beyond an edge is of a localised state, and may lie inside the real gap, above all where HSE06's is too narrow. Another functional's values are for the same charges, from its own valence band, and may lie outside its own gap. They're left out where no such state was obtained in it, or its lowest isn't counted. A state isn't counted if a carrier has over 30% of its weight spread on the far half of the atoms, so shallow, hydrogen-like levels are missing, and such a donor or acceptor shows as charged across the gap. Nor is one in which the host breaks down at an extreme charge, by joining its anions with more holes than the parts bring or by further atoms leaving their sites, though most that have a milder charge's shape do count, as do most pairs with v_O at +2. Such states weren't searched in full. A state's energy is its cell's less the perfect cell's, with its electrons exchanged at the valence band's top and no reservoir for its atoms. Its nearest atoms are in Å from its middle. An atom's moment is the spin in its share of the cell, which can be a neighbour's dangling bond's. A small v is a vacancy.", "notes_with_values_in_HSE06_unless_they_name_another_method": ["Some of these results are doubtful; see the notes after them."], "band_gap_eV": {"HSE06": 5.6, "PBE0": 6.32, "r2SCAN": 4.88}, "binding_energies": {"at_fixed_charge": [{"reaction": "Ca_Al(+1) + Zn_Al(0) → Ca_Al–Zn_Al(+1)", "binding_eV": {"HSE06": 0.36, "PBE0": 0.36, "r2SCAN": 0.3, "r2SCAN_in_the_large_cell": 0.32}}, {"reaction": "Ca_Al(0) + Zn_Al(0) → Ca_Al–Zn_Al(0)", "binding_eV": {"HSE06": 0.41, "PBE0": 0.42, "r2SCAN": 0.36, "r2SCAN_in_the_large_cell": 0.39}}, {"reaction": "Ca_Al(0) + Zn_Al(-1) → Ca_Al–Zn_Al(-1)", "binding_eV": {"HSE06": 0.41, "PBE0": 0.41, "r2SCAN": 0.43, "r2SCAN_in_the_large_cell": 0.46}}, {"reaction": "Ca_Al(-1) + Zn_Al(-1) → Ca_Al–Zn_Al(-2)", "binding_eV": {"HSE06": -0.54, "PBE0": -0.54, "r2SCAN": -0.54, "r2SCAN_in_the_large_cell": -0.5}}], "by_fermi_level_in_HSE06": [{"fermi_level": "the valence band's top", "reaction": "Ca_Al(+1) + Zn_Al(+1) + e⁻ → Ca_Al–Zn_Al(+1)", "binding_eV": {"HSE06": 0.23}}, {"fermi_level": "mid-gap", "reaction": "Ca_Al(-1) + Zn_Al(-1) → Ca_Al–Zn_Al(-2)", "binding_eV": {"HSE06": -0.54}}, {"fermi_level": "the conduction band's bottom", "reaction": "Ca_Al(-1) + Zn_Al(-1) → Ca_Al–Zn_Al(-2)", "binding_eV": {"HSE06": -0.54}}], "between_neutral_defects_in_HSE06": {"binding_eV": {"HSE06": 0.41}, "with_their_carriers_in_the_crystal": []}, "further_apart_in_r2SCAN": {"charge": -2, "about": "Some pairings beyond nearest neighbours, on the nearest pair's kinds of site, each relaxed once at its spin, with no search. A negative energy means that it's bound more strongly.", "pairings": [{"sites_apart_Å": 4.37, "energy_above_the_nearest_pair_eV": {"r2SCAN": -0.2}}, {"sites_apart_Å": 4.37, "energy_above_the_nearest_pair_eV": {"r2SCAN": -0.17}}]}}, "stable_charges_in_HSE06": [1, 0, -1, -2], "charge_transition_levels": [{"transition": "(+1/0)", "above_valence_band_eV": {"HSE06": 0.41, "PBE0": 0.78, "r2SCAN": -0.02, "r2SCAN_in_the_large_cell": 0.0}, "below_conduction_band_in_HSE06_eV": 5.19}, {"transition": "(0/-1)", "above_valence_band_eV": {"HSE06": 0.91, "PBE0": 1.28, "r2SCAN": 0.48, "r2SCAN_in_the_large_cell": 0.49}, "below_conduction_band_in_HSE06_eV": 4.69}, {"transition": "(-1/-2)", "above_valence_band_eV": {"HSE06": 1.98, "PBE0": 2.35, "r2SCAN": 1.56, "r2SCAN_in_the_large_cell": 1.53}, "below_conduction_band_in_HSE06_eV": 3.62}], "parts_alone": {"Ca_Al": {"stable_charges_in_HSE06": [1, 0, -1], "charge_transition_levels": [{"transition": "(+1/0)", "above_valence_band_eV": {"HSE06": 0.46, "PBE0": 0.83, "r2SCAN": 0.04, "r2SCAN_in_the_large_cell": 0.06}, "below_conduction_band_in_HSE06_eV": 5.14}, {"transition": "(0/-1)", "above_valence_band_eV": {"HSE06": 1.03, "PBE0": 1.4, "r2SCAN": 0.59, "r2SCAN_in_the_large_cell": 0.57}, "below_conduction_band_in_HSE06_eV": 4.57}]}, "Zn_Al": {"stable_charges_in_HSE06": [1, 0, -1], "charge_transition_levels": [{"transition": "(+1/0)", "above_valence_band_eV": {"HSE06": 0.13, "PBE0": 0.48, "r2SCAN": -0.14, "r2SCAN_in_the_large_cell": -0.15}, "below_conduction_band_in_HSE06_eV": 5.47}, {"transition": "(0/-1)", "above_valence_band_eV": {"HSE06": 0.9, "PBE0": 1.27, "r2SCAN": 0.55, "r2SCAN_in_the_large_cell": 0.56}, "below_conduction_band_in_HSE06_eV": 4.7}]}}, "states": [{"method": "HSE06", "charge": 4, "stable_for_fermi_levels_eV": null, "net_spin_μB": 6, "structure": "One Ca lies on a 4-fold site of Al, with 5 N at 2.23 to 2.79 Å. One Zn lies on a 4-fold site of Al, with 4 N at 1.90 to 2.14 Å. Those two atoms are 3.21 Å apart. Its largest moments, in μB, are 0.91 on N, 0.73 on N, 0.73 on N, 0.69 on N, 0.56 on N and 0.53 on N.", "energy_eV": {"HSE06": -4049.674}, "of_which_Kumagai_Oba_correction_eV": 3.373}, {"method": "HSE06", "charge": 3, "stable_for_fermi_levels_eV": null, "net_spin_μB": 5, "structure": "One Ca lies on a 4-fold site of Al, with 5 N at 2.18 to 2.83 Å. One Zn lies on a 4-fold site of Al, with 4 N at 1.92 to 2.17 Å. Those two atoms are 3.21 Å apart. Its largest moments, in μB, are 0.73 on N, 0.73 on N, 0.69 on N, 0.67 on N, 0.58 on N and 0.25 on N.", "energy_eV": {"HSE06": -4050.87}, "of_which_Kumagai_Oba_correction_eV": 1.982}, {"method": "HSE06", "charge": 2, "stable_for_fermi_levels_eV": null, "net_spin_μB": 2, "structure": "One Ca lies on a 4-fold site of Al, with 5 N at 2.19 to 2.80 Å. One Zn lies on a 4-fold site of Al, with 4 N at 1.93 to 2.19 Å. Those two atoms are 3.19 Å apart. Its largest moments, in μB, are 0.75 on N, -0.74 on N, 0.72 on N, 0.61 on N and 0.17 on N. With opposed moments it may be a broken-symmetry stand-in, in which case the true spin state and the gaps to other spins may differ.", "energy_eV": {"HSE06": -4051.473}, "of_which_Kumagai_Oba_correction_eV": 0.967}, {"method": "HSE06", "charge": 1, "stable_for_fermi_levels_eV": [0.0, 0.41], "net_spin_μB": 1, "structure": "One Ca lies on a 4-fold site of Al, with 5 N at 2.19 to 2.74 Å. One Zn lies on a 4-fold site of Al, with 4 N at 1.97 to 2.06 Å. Those two atoms are 3.00 Å apart. Its largest moments, in μB, are 0.75 on N, 0.74 on N and -0.69 on N. With opposed moments it may be a broken-symmetry stand-in, in which case the true spin state and the gaps to other spins may differ.", "energy_eV": {"HSE06": -4051.636}, "of_which_Kumagai_Oba_correction_eV": 0.293, "nearest_atoms": ["Ca 0.81 0.47 1.17", "Zn -0.81 -0.47 -1.17", "N -2.43 0.52 -1.67", "N -0.77 -2.37 -1.67", "N 0.90 0.52 -1.57", "N -1.07 -0.62 0.87", "N 2.67 -0.64 0.71", "N 0.78 2.65 0.71", "N 0.78 0.45 3.43"], "next_state_found": {"method": "HSE06", "higher_by_eV": {"HSE06": 0.01}, "net_spin_μB": 3, "structure": "One Zn lies on a 4-fold site of Al, with 4 N at 1.97 to 2.07 Å. One Ca lies on a 4-fold site of Al, with 5 N at 2.19 to 2.74 Å. Those two atoms are 3.00 Å apart. Its largest moments, in μB, are 0.75 on N, 0.74 on N, 0.70 on N and 0.14 on Ca."}}, {"method": "HSE06", "charge": 0, "stable_for_fermi_levels_eV": [0.41, 0.91], "net_spin_μB": 2, "structure": "One Ca lies on a 4-fold site of Al, with 5 N at 2.16 to 2.82 Å. One Zn lies on a 4-fold site of Al, with 4 N at 1.98 to 2.04 Å. Those two atoms are 2.99 Å apart. Its largest moments, in μB, are 0.75 on N and 0.73 on N.", "energy_eV": {"HSE06": -4051.229}, "of_which_Kumagai_Oba_correction_eV": 0, "nearest_atoms": ["Ca 0.80 0.43 1.19", "Zn -0.80 -0.43 -1.19", "N -2.43 0.55 -1.71", "N -0.77 -2.34 -1.72", "N 0.90 0.55 -1.62", "N -1.10 -0.61 0.82", "N 0.78 2.55 0.73", "N 2.69 -0.63 0.67", "N 0.78 0.47 3.45"], "next_state_found": {"method": "HSE06", "higher_by_eV": {"HSE06": 0.07}, "net_spin_μB": 2, "structure": "One Ca lies on a 4-fold site of Al, with 4 N at 2.17 to 2.29 Å. One Zn lies on a 4-fold site of Al, with 4 N at 1.98 to 2.01 Å. Those two atoms are 3.07 Å apart. Its largest moments, in μB, are 0.72 on N, 0.71 on N and 0.11 on N."}}, {"method": "HSE06", "charge": -1, "stable_for_fermi_levels_eV": [0.91, 1.98], "net_spin_μB": 1, "structure": "One Ca lies on a 4-fold site of Al, with 5 N at 2.18 to 2.89 Å. One Zn lies on a 4-fold site of Al, with 4 N at 1.99 to 2.03 Å. Those two atoms are 2.99 Å apart. Its largest moments, in μB, are 0.74 on N.", "energy_eV": {"HSE06": -4050.324}, "of_which_Kumagai_Oba_correction_eV": 0.092, "nearest_atoms": ["Ca 0.75 0.44 1.22", "Zn -0.75 -0.44 -1.22", "N -2.40 0.55 -1.75", "N -0.73 -2.36 -1.75", "N 0.94 0.54 -1.66", "N -1.11 -0.64 0.77", "N 2.62 -0.57 0.69", "N 0.82 2.56 0.69", "N 0.81 0.47 3.48"], "next_state_found": {"method": "HSE06", "higher_by_eV": {"HSE06": 0.46}, "net_spin_μB": 1, "structure": "One Ca lies on a 4-fold site of Al, with 4 N at 2.18 to 2.22 Å. One Zn lies on a 4-fold site of Al, with 4 N at 1.98 to 2.03 Å. Those two atoms are 3.06 Å apart. Its largest moments, in μB, are 0.74 on N."}}, {"method": "HSE06", "charge": -2, "stable_for_fermi_levels_eV": [1.98, 5.6], "net_spin_μB": 0, "structure": "One Ca lies on a 4-fold site of Al, with 4 N at 2.20 to 2.21 Å. One Zn lies on a 4-fold site of Al, with 4 N at 1.97 to 2.04 Å. Those two atoms are 3.08 Å apart.", "energy_eV": {"HSE06": -4048.343}, "of_which_Kumagai_Oba_correction_eV": 0.61, "nearest_atoms": ["Ca -0.77 -0.45 -1.26", "Zn 0.77 0.45 1.26", "N -0.92 -0.53 0.94", "N 2.40 -0.53 0.57", "N 0.75 2.35 0.57", "N 0.76 0.44 3.29", "N 1.02 0.60 -1.98", "N -2.59 0.57 -1.96", "N -0.81 -2.54 -1.97"], "next_state_found": {"method": "HSE06", "higher_by_eV": {"HSE06": 0.06}, "net_spin_μB": 0, "structure": "One Ca lies on a 4-fold site of Al, with 5 N at 2.15 to 2.95 Å. One Zn lies on a 4-fold site of Al, with 4 N at 1.97 to 2.06 Å. Those two atoms are 3.01 Å apart."}}], "search": {"charges_tried": [-4, -3, -2, -1, 0, 1, 2, 3, 4], "r2SCAN_relaxations_in_the_small_cell": 500, "r2SCAN_relaxations_in_the_main_cell": 57, "HSE06_relaxations": 44}, "host_crystal": {"lattice": "relaxed in r²SCAN", "primitive_cell_Å": ["3.1066 0.0000 0.0000", "-1.5533 2.6904 0.0000", "0.0000 0.0000 4.9785"], "atoms_Å": ["Al 0.0000 1.7936 0.0010", "Al 1.5533 0.8968 2.4902", "N 0.0000 1.7936 1.9008", "N 1.5533 0.8968 4.3900"], "static_permittivity_in_r2SCAN_xx_yy_zz": [7.7, 7.7, 9.1], "supercells": {"small": {"atoms": 72, "nearest_image_Å": 9.6}, "main": {"atoms": 160, "nearest_image_Å": 12.4, "matrix": [[-4, 0, 0], [1, -2, 2], [2, 5, 0]], "k_point": [0.188, 0.145, 0.25]}, "large": {"atoms": 320, "nearest_image_Å": 15.9}}}, "notes_on_the_results": {"notes_with_values_in_HSE06_unless_they_name_another_method": ["Ca_Al–Zn_Al(+1) has another spin within 0.1 eV, so its spin is undecided."]}, "run_times": ["search of many r²SCAN relaxations, four at a time, in the small cell, 13 runs (72 atoms): 454 to 1,286 s each on 16 vCPUs (AMD EPYC, Intel Xeon).", "r²SCAN relaxation, in the main cell, 61 runs: 26 to 202 s each on 8 vCPUs (AMD EPYC, Intel Xeon).", "HSE06 band edges, in the primitive cell (4 atoms): 8 s on 32 vCPUs (AMD EPYC).", "r²SCAN band edges, in the primitive cell, 2 runs (4 atoms): 6 to 10 s each on 32 vCPUs (AMD EPYC).", "HSE06 relaxation, in the main cell, 45 runs: 5 to 190 s each on one H100.", "r²SCAN relaxation, in the large cell: 29 s on 32 vCPUs (AMD EPYC).", "r²SCAN relaxation, in the large cell, 5 runs: 5 to 7 s each on one H100.", "PBE0 relaxation, in the main cell, 6 runs: 4 to 9 s each on one H100.", "PBE0 band edges, in the primitive cell (4 atoms): 9 s on 32 vCPUs (AMD EPYC)."]}